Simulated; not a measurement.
{"formula": "Bi12O16(AsO4)", "space_group": "I23", "property": "plasma frequency and Fermi velocity", "method": {"name": "r²SCAN", "program": "The DFT code and BoltzTraP2 26.3.1", "known_error": "In our tests on 28 metals, its plasma frequencies missed the measured ones by 13% in the median and were mostly too high, most of all in the magnets Fe and FeSn, at 1.7 and 2.6 times the measured."}, "notes": ["BoltzTraP2 interpolated the bands from 35 irreducible k-points. The sums over the Fermi surface are at 300 K, without spin–orbit coupling. The plasma frequency is Drude's, unscreened. All electrons are taken to have one mean free path λ, which isn't calculated. Correlations that make electrons heavier are left out."], "caution": "The crystal's structure or ground state is in some doubt; see the notes after the results.", "values": {"plasma_frequency_eV": 1.43, "rms_fermi_velocity_1e5_m_per_s": 2.64, "resistivity_times_mean_free_path_1e-16_ohm_m2": 67.2}, "structure": {"cell": {"a": 10.271}, "sites": [["Bi", "24f", 0.0235, 0.1762, 0.3244], ["As", "2a", 0, 0, 0], ["O", "8c", 0.1982, 0.1982, 0.1982], ["O", "8c", 0.4044, 0.4044, 0.4044], ["O", "24f", 0.0086, 0.3662, 0.7472]], "relaxed_in": "r²SCAN", "starting_structure": "a calculated one from the Materials Project"}, "ground_state": {"method": "r²SCAN", "program": "dft", "energy_above_hull_meV_per_atom": 20, "magnetic_order": "none"}, "notes_on_the_results": {"notes": ["On their own k-mesh, these sums have 0.18 states per eV and atom at the Fermi level.", "The remaining notes are on the crystal's structure and ground state.", "The ground state's Fermi level lies about 0.3 eV above a gap of about 3.0 eV, with 1 electron between them for every 33 atoms. A functional without exact exchange, or a high symmetry, can spread out a carrier that the real crystal traps."]}, "run_times": {"this_property": ["r²SCAN single point with band energies, 3 runs (33 atoms, 5×5×5 k-mesh): from 23 s (bands at 18 k-points) to 6.1 min (bands at 320 k-points) on 16 vCPUs (Intel Xeon), summing to 7.2 min.", "BoltzTraP2, band interpolation and Boltzmann transport, 2 runs (33 atoms, 3 bands): 2 s (35 irreducible k-points) and 4 s (18 irreducible k-points) on 4 vCPUs (Intel Xeon).", "Together these used 1.9 vCPU-hours."]}}